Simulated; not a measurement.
{"formula": "La2GeSi3", "space_group": "Fmmm", "property": "electric field gradients and quadrupole couplings", "method": {"name": "r²SCAN", "program": "dft", "known_error": "In our tests on 74 crystals, 83 quadrupole couplings of various elements lay typically 10% from the measured ones, and within 25% four times in five, though small ones can be far off."}, "notes": ["The gradients are for atoms at rest. Vzz is the tensor's principal value of largest size. A coupling is the size of eQVzz/h, for the isotope's tabulated quadrupole moment Q (Stone, IAEA, INDC(NDS)-0833, 2021). A site's number counts its element's sites in the structure's order."], "caution": "Some of these results are doubtful; see the notes after them.", "values": {"sites": {"La1": {"Vzz_1e21_V_per_m2": -1.5, "asymmetry": 0.3, "Vzz_axis": "along c", "isotope": "139La", "quadrupole_coupling_size_MHz": 7.49, "highest_NQR_line_MHz": 1.59}, "La2": {"Vzz_1e21_V_per_m2": 1.65, "asymmetry": 0.72, "Vzz_axis": "along a", "isotope": "139La", "quadrupole_coupling_size_MHz": 8.2, "highest_NQR_line_MHz": 1.66}, "Ge": {"Vzz_1e21_V_per_m2": -10.6, "asymmetry": 0.16, "isotope": "73Ge", "quadrupole_coupling_size_MHz": 50.1, "highest_NQR_line_MHz": 8.33}, "Si1": {"Vzz_1e21_V_per_m2": -3.25, "asymmetry": 0.02}, "Si2": {"Vzz_1e21_V_per_m2": -2.93, "asymmetry": 0.34}}}, "structure": {"cell": {"a": 8.495, "b": 8.783, "c": 14.355}, "sites": [["La", "8f", 0.25, 0.25, 0.25], ["La", "8h", 0, 0.2482, 0], ["Ge", "8i", 0, 0, 0.3345], ["Si", "8i", 0, 0, 0.1625], ["Si", "16n", 0.2436, 0, 0.082]], "relaxed_in": "r²SCAN", "starting_structure": "a calculated one from the Alexandria database"}, "ground_state": {"method": "r²SCAN", "program": "dft", "energy_above_hull_meV_per_atom": 51, "magnetic_order": "none"}, "notes_on_the_results": {"notes": ["At La1, a coarser mesh of k-points changes the gradient by 8%.", "At La2, a coarser mesh of k-points changes the gradient by 7%.", "At Ge, Si1 and Si2, a coarser mesh of k-points may change the gradient by up to a quarter, or by 0.04 × 10²¹ V/m² where it is small.", "The remaining notes are on the crystal's structure and ground state.", "Another structure of this formula, one from OQMD in space group Imm2, lies 36 meV per atom below the crystal."]}, "run_times": {"this_property": ["r²SCAN single point with electric field gradients, 2 runs (12 atoms): 5 s (360 k-points) and 7 s (768 k-points) on 16 vCPUs (AMD EPYC)."]}}